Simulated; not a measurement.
{"formula": "Ag2HfTeO6", "space_group": "Fm-3m", "property": "relaxed structure and formation energy", "method": {"name": "r²SCAN", "program": "our DFT code", "known_error": "On oxides and halides in our tests, it missed measured formation enthalpies by 0.07 eV per atom and volumes by 1% on average. Its competing phases and elements may have used any of our builds. Put on one zero, their energies agreed within 0.13 meV per atom in nine of ten, but about one magnetic run in fifty ended in another state."}, "notes": ["A learned potential took the relaxation's first steps, and DFT finished it. No distortion of lower symmetry was looked for, except any that an order of spins or orbitals brings, so the crystal may be unstable against one.", "The values with spin–orbit coupling rest on a further run, with no atom moved. All the others leave it out. In our tests on six compounds, our DFT code and VASP differed by 0.01 eV per atom on average in the coupling's effect on the formation energy.", "The hull is built from a list of measured and predicted phases of these elements, in the same method. Most of those were relaxed by a learned potential and then loosely by DFT, which in a few left the potential's cell as it was.", "In our tests the cohesive energies of 22 transition metals missed by 0.4 eV per atom on average, and a compound carries its elements' errors in proportion.", "The formation energy is relative to fcc Ag, hcp Hf, trigonal Te and O₂ molecules.", "Our list of phases has no other structure of this formula, so none was compared.", "r²SCAN puts Cu's and Ag's filled d levels too high, so such a compound's gap is typically 0.8 to 1.5 eV too narrow, and can close."], "structure": {"cell": {"a": 7.931}, "sites": [["Ag", "8c", 0.25, 0.25, 0.25], ["Hf", "4a", 0, 0, 0], ["Te", "4b", 0.5, 0.5, 0.5], ["O", "24e", 0.2595, 0, 0]], "relaxed_in": "r²SCAN", "before_relaxation": {"source": "a calculated one from the Alexandria database", "space_group": "Fm-3m", "cell": {"a": 8.009}, "sites": [["Ag", "8c", 0.25, 0.25, 0.25], ["Hf", "4a", 0, 0, 0], ["Te", "4b", 0.5, 0.5, 0.5], ["O", "24e", 0.2585, 0, 0]]}}, "values": {"formation_energy_eV_per_atom": -1.581, "energy_above_hull_meV_per_atom": 35, "cohesive_energy_eV_per_atom": 4.72, "band_gap_eV": 2.22, "gap_is_direct": false, "least_direct_gap_eV": 2.62, "density_g_per_cm3": 8.22, "volume_Å3_per_atom": 12.47, "magnetic_order": "none", "formation_energy_with_spin_orbit_eV_per_atom": -1.57, "band_gap_with_spin_orbit_eV": 2.19, "least_direct_gap_with_spin_orbit_eV": 2.61, "dimensions_of_bonding": 3, "is_polar": false, "nearest_neighbours_Å": {"Te–O": 1.91, "Hf–O": 2.06, "Ag–O": 2.81}, "neighbours": {"Ag": "12 O at 2.81 Å [AgO₁₂ cuboctahedron]", "Hf": "6 O at 2.06 Å [HfO₆ octahedron]", "Te": "6 O at 1.91 Å [TeO₆ octahedron]", "O": "1 Te at 1.91 Å, 1 Hf at 2.06 Å (Te–O–Hf 180°) and 4 Ag at 2.81 Å"}, "shortest_distances_of_other_pairs_Å": {"Ag–Hf": 3.43, "Ag–Ag": 3.97}, "lowest_mixture_of_other_formulas": [{"formula": "Ag2TeO4", "space_group": "C2/c", "share_of_atoms": 0.7, "formation_energy_eV_per_atom": -0.679, "structure_is_from": "the Materials Project"}, {"formula": "HfO2", "space_group": "P2_1/c", "share_of_atoms": 0.3, "formation_energy_eV_per_atom": -3.802, "structure_is_from": "the Materials Project"}], "energy_above_that_mixture_meV_per_atom": 35}, "notes_on_the_results": {"notes": ["Through its 12 O, Ag shares faces with 6 Ag, 4 Hf and 4 Te, and corners with 12 Ag. Through its 6 O, Hf shares faces with 8 Ag, and corners with 6 Te. Through its 6 O, Te shares faces with 8 Ag, and corners with 6 Hf.", "No moments survive from a start with parallel spins.", "The band gap is indirect, from X to Γ. The least direct gap lies at Γ."]}, "run_times": {"relaxation_and_ground_state": ["The learned potential PET-MAD, first guess at the structure, which DFT may not use (10 atoms): 17 s on 4 vCPUs (AMD EPYC).", "Our DFT code, r²SCAN single point, 3 runs (10 atoms): from 6 s (4×4×4 k-mesh) to 12 s (7×7×7 k-mesh) on 4 vCPUs (Intel Xeon), summing to 26 s.", "Our DFT code, r²SCAN relaxation (10 atoms, 4×4×4 k-mesh, 5 steps): 8 s on 4 vCPUs (Intel Xeon).", "Our DFT code, r²SCAN single point with band energies, 2 runs (10 atoms, 4×4×4 k-mesh): 7 s (bands at 33 k-points) and 9 s (bands at 6 k-points) on 4 vCPUs (Intel Xeon).", "Our DFT code, r²SCAN+SOC single point with band energies (10 atoms, 4×4×4 k-mesh, bands at 6 k-points): 14 s on 4 vCPUs (Intel Xeon).", "Together these used 5.4 vCPU-minutes."]}}